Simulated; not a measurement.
{"formula": "Mg3(BO3)F3", "space_group": "P6_3/m", "property": "point defect", "of": {"defect": "F on O's site"}, "method": {"name": "r²SCAN supercell at one k-point, searched from several starting structures in PBEsol, relaxed in VASP, given its energies by single points in our DFT code, corrected for its size, and set against HSE06's band edges", "program": "VASP 6.6.1 for the supercells' structures, with our DFT code for their energies, our DFT code for the band edges and the permittivity, and pydefect 0.10.1 for the correction", "known_error": "This sort of defect wasn't checked systematically, but donors' levels deeper than 0.1 eV were 0.4 eV from measured ones on average, and anion vacancies' 0.6 eV; formation energies were 0.5 eV off for Schottky and Frenkel pairs, nearly all in halides, and a like calculation of neutral oxygen vacancies was 0.8 eV off. All those tests but the oxygen vacancies' had VASP's energies for the supercells, and not our DFT code's. The cells weren't relaxed again in our DFT code, which would usually change the energies only slightly. A capture's relaxation and emission peak are more sensitive to that."}, "notes": ["Charges from +1 to −1 were calculated, in a supercell of 120 atoms whose images lie 10.8 Å apart. There, at one mean-value k-point, away from Γ, VASP relaxed ten defect structures with PBEsol, and then, with r²SCAN, the best at each charge that the defect held. A relaxation stops, often at its first step in the second functional, once it is predicted to gain under 4 meV more in the first or 8 meV in the second, and that gain is counted. One that runs out of steps may have up to 50 meV left. The size correction (after Kumagai and Oba) uses a static permittivity of 5.3 to 5.6 by axis.", "The remaining notes are on the crystal's structure and ground state.", "The gap in r²SCAN is typically 20 to 30% too narrow, by our tests."], "caution": "Some of these results are doubtful; see the notes after them.", "values": {"host_band_gap_eV": 7.59, "stable_charges": [1, -1], "transition_levels": [{"charges": "+1/-1", "above_valence_band_eV": 5.33, "below_conduction_band_eV": 2.26}], "formation_energy_with_fermi_level_at_valence_band_top_eV": {"+1": -2.98, "0": 2.64, "-1": 7.68}, "formation_energy_with_fermi_level_in_mid_gap_eV": 0.81, "growth_for_these_energies": {"favours_the_defect": "most", "chemical_potentials_from_elements_at_0_K_eV": {"F": -5.17, "O": -4.78}, "in_equilibrium_with": ["solid MgF₂ from the Materials Project", "solid B₆O from the Materials Project", "solid MgO from the Materials Project"]}, "opposite_growth": {"chemical_potentials_from_elements_at_0_K_eV": {"F": -3.42, "O": -1.1}, "in_equilibrium_with": ["O₂ gas at 1000 K and 1 bar", "solid MgO from the Materials Project", "solid Mg₅(BO₃)₃F from the Materials Project"], "adds_to_formation_energy_eV": 1.93}, "capture_of_a_carrier": {"charge_before": -1, "captures": "hole", "zero_phonon_line_eV": 5.04, "relaxation_energy_eV": 2.2, "mean_phonon_energy_meV": 100, "huang_rhys_factor": 22.0, "classical_barrier_to_nonradiative_capture_eV": 0.91, "emission_peak_if_radiative_eV": 2.84, "emission_width_at_300_K_eV": 1.13}}, "structure": {"cell": {"a": 8.806, "c": 3.088}, "sites": [["Mg", "6h", 0.367, 0.0299, 0.25], ["B", "2c", "1/3", "2/3", 0.25], ["O", "6h", 0.1545, 0.6042, 0.25], ["F", "6h", 0.3, 0.2101, 0.25]], "relaxed_in": "r²SCAN", "starting_structure": "a calculated one from the Materials Project"}, "ground_state": {"method": "r²SCAN", "program": "our DFT code", "energy_above_hull_meV_per_atom": 0, "magnetic_order": "none"}, "notes_on_the_results": {"notes": ["Aligned by the mean electrostatic potential, HSE06's valence-band top lies 0.94 eV below r²SCAN's, and its conduction-band bottom 0.24 eV above r²SCAN's, whose gap is 6.41 eV with the supercell's settings. Unless it is said below, a deep level stays put while those edges move, so its depth changes by that edge's shift.", "The formation energies and levels are from single points in our DFT code with r²SCAN, at the same k-point, on the structures that VASP relaxed: the perfect cell's and the defect's at charges of +1, 0 and −1. The elements' energies are our DFT code's too, as the chemical potentials are. The structures, the spins, the orbitals that decide which states count and the relaxation that follows a capture are VASP's. So are r²SCAN's own gap and band edges above, and the energy by which the perfect crystal traps a carrier, which therefore compares only roughly with the energies here.", "The level (+1/−1) takes more than one electron at once (negative U), and there the charge 0 lies 0.29 eV higher.", "At a charge of +1, it has 1 B at 1.49 Å and 3 Mg at 2.24 to 2.30 Å, where O had 1 B at 1.38 Å and 3 Mg at 2.10 Å. At a charge of −1, it has 3 Mg at 1.97 to 2.02 Å and 1 B at 2.23 Å, where O had 1 B at 1.38 Å and 3 Mg at 2.10 Å, and lies 0.3 Å off the site, and one B atom has moved 0.8 Å away from the defect's site.", "At a charge of −1 the defect can capture a hole from the valence-band top, which frees 5.04 eV. The atoms then move, by 2.0 amu^½ Å in mass-weighted distance, and give 2.20 eV to phonons, so the emission peaks at 2.84 eV. Of that relaxation, 0.42 eV is the correction for the cell's size, mostly for the ions' polarisation beyond it. The motion and its forces are only those within the cell. By the forces that set off that motion, the phonons' mean energy is 100 meV, and so the Huang–Rhys factor is 22. That makes the band 1.11 eV wide at half its height in the cold, and 1.13 eV at 300 K. The two states' parabolas cross 0.91 eV up, which is the classical barrier to capture without light. Any error in HSE06's gap passes into these energies. This capture is at the level (0/−1), 5.04 eV above the valence-band top and 2.55 eV below the conduction-band bottom. That isn't among the levels above, since the state at a charge of 0 misses being stable by 0.29 eV where it comes nearest. In that state, with one unpaired electron and 47% of the atoms' spin on one B, it has 1 B at 1.99 Å and 3 Mg at 2.04 to 2.07 Å, where O had 1 B at 1.38 Å and 3 Mg at 2.10 Å. Stiff modes rule the phonons' mean energy, so the Huang–Rhys factor is a lower bound. The hole is taken from its band's edge, though by this method it first traps itself in this crystal, by 1.33 eV, which would lower the zero-phonon line by as much. In our tests in GaN, this method's emission peaks were 0.15 to 0.9 eV too low.", "F₂ and O₂ are taken as no richer than at 1000 K and 1 bar, and all else is at 0 K. With the Fermi level less than 2.98 eV above the valence-band top its energy is below zero, so it would form until it had pushed the Fermi level back.", "Only the nearest neighbours are listed, so longer bonds may be left out. HSE06 often makes so wide a gap too narrow, by a few tenths of an eV or, in the widest, by over 2 eV, so levels may lie further from one edge or both than is given, and one just inside the true gap may be missed. The edges' error also passes into the formation energies of charged states, and of those with a shallow or localised carrier."]}, "run_times": {"this_property": ["Our DFT code, r²SCAN single point (20 atoms, 72 k-points): 12 s on 4 vCPUs (Intel Xeon).", "Our DFT code, HSE06 single point with band energies (20 atoms, 54 k-points, bands at 1 k-point): 32 s on 16 vCPUs (AMD EPYC).", "Our DFT code, r²SCAN single point with band energies (20 atoms, 160 k-points, bands at 4 k-points): 13 s on 4 vCPUs (Intel Xeon).", "Our DFT code, r²SCAN DFPT Γ-point phonons, permittivity and Born charges with their ground state (20 atoms, 72 k-points, further k-points of its own for the field's response): 29 s on 16 vCPUs (AMD EPYC).", "pydefect, finite-size charge corrections, 10 runs: 2 to 4 s each on 4 vCPUs (AMD EPYC), summing to 29 s.", "Our DFT code, r²SCAN single point, 4 runs (120 atoms, 1 k-point): from 42 s to 4.0 min (spin-polarised) on 4 vCPUs (Intel Xeon), summing to 8.7 min.", "Its runs, timed or not, include those on the perfect crystal, and any on an element, but not those behind its hull of competing phases."]}}